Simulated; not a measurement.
{"formula": "Yb2O2(SO4)", "space_group": "C2/c", "property": "electric field gradients and quadrupole couplings", "method": {"name": "r²SCAN", "program": "dft", "known_error": "In our tests on 74 crystals, none a known magnet or with a U, 83 quadrupole couplings lay typically 10% from the measured ones, but small ones can be far off, and in four salts with nearly degenerate d orbitals Fe's Mössbauer splittings were mostly 1.6 to 3 times too large."}, "notes": ["The gradients are for atoms at rest. Vzz is the tensor's principal value of largest size. A coupling is the size of eQVzz/h, for the isotope's tabulated quadrupole moment Q (Stone, IAEA, INDC(NDS)-0833, 2021). A site's number counts its element's sites in the structure's order.", "Spin–orbit coupling is left out, which can move the gradients at and beside Yb. In our tests it moved some heavy elements' by next to nothing, and Bi's in Bi₂Se₃ by over half.", "The gradients are those of the magnetic state, whose order, uneven filling of the orbitals or slight distortion can give a site a gradient or an asymmetry that the structure's symmetry forbids. Where it makes a site's atoms differ, the largest is given. An NQR line leaves out the hyperfine field of that order, which would split it.", "The remaining notes are on the crystal's structure and ground state.", "r²SCAN binds trivalent Yb too weakly, by about 0.6 eV for each Yb atom beyond its usual error, and divalent YbCl₂ by 0.4, in our tests against measurement. It also puts Yb's filled 4f levels too high, which narrows the gap of a compound of divalent Yb or closes it.", "Beside the open 4f shell of trivalent Ce, Eu or Yb, the gap in r²SCAN usually opens at the 4f levels, and was 4 to 8 times too narrow in our tests on five oxides.", "r²SCAN can choose the wrong magnetic order, or give one to a crystal that really has none."], "caution": "The crystal's structure or ground state is in some doubt; see the notes after the results.", "structure": {"cell": {"a": 13.239, "b": 4.105, "c": 7.899, "beta": 108.11}, "sites": [["Yb", "8f", 0.1715, 0.0118, 0.084], ["S", "4e", 0, 0.4475, 0.25], ["O", "8f", 0, 0.2325, 0.0986], ["O", "8f", 0.0958, 0.3497, 0.7997], ["O", "8f", 0.2447, 0.4774, 0.6228]], "relaxed_in": "r²SCAN", "starting_structure": "a guess, made by putting other elements into another crystal's structure, and relaxing or resizing it with learned potentials"}, "values": {"sites": {"Yb": {"Vzz_1e21_V_per_m2": null}, "S": {"Vzz_1e21_V_per_m2": 1.03, "asymmetry": 0.06, "isotope": "33S", "quadrupole_coupling_size_MHz": 1.73, "highest_NQR_line_MHz": 0.866}, "O1": {"Vzz_1e21_V_per_m2": 13.1, "asymmetry": 0.44, "Vzz_axis": "towards a neighbouring S", "isotope": "17O", "quadrupole_coupling_size_MHz": 8.08, "highest_NQR_line_MHz": 2.34}, "O2": {"Vzz_1e21_V_per_m2": 12.9, "asymmetry": 0.11, "Vzz_axis": "towards a neighbouring S", "isotope": "17O", "quadrupole_coupling_size_MHz": 7.97, "highest_NQR_line_MHz": 2.38}, "O3": {"Vzz_1e21_V_per_m2": -1.93, "asymmetry": 0.35, "Vzz_axis": "at 49° to its shortest bond (to Yb)", "isotope": "17O", "quadrupole_coupling_size_MHz": 1.19, "highest_NQR_line_MHz": 0.349}}}, "ground_state": {"method": "r²SCAN", "program": "dft", "energy_above_hull_meV_per_atom": 0, "magnetic_order": "ferromagnetic", "kind_of_order_is_decided_in_this_method": false}, "notes_on_the_results": {"notes": ["In 10²¹ V/m², Vzz comes out as +12.5 (asymmetry 0.22) at Yb. That isn't given as a value, since the f shell may be partly filled, and this calculation can't be relied on for which of its orbitals are filled.", "By Löwdin's projections, O1's p orbital along the axis of Vzz holds 1.43 electrons, and the two across it 1.77 each on average; O2's p orbital along the axis of Vzz holds 1.43 electrons, and the two across it 1.76 each on average; O3's p orbital along the axis of Vzz holds 1.69 electrons, and the two across it 1.65 each on average. These counts move charge from anions to cations, so they compare only between sites with like neighbours, and to about 0.03 electron. In our tests such counts followed large changes of a gradient, but not always those of about 10%.", "The remaining notes are on the crystal's structure and ground state.", "Learned potentials relaxed some other structures of this formula and put them higher, and DFT didn't calculate them, so one may still be lower.", "The magnetic order is undecided, since the lowest states are too close to rank with confidence."]}, "run_times": {"this_property": ["r²SCAN single point with electric field gradients (18 atoms, 240 k-points, spin-polarised): 2.8 min on 16 vCPUs (Intel Xeon).", "r²SCAN single point (18 atoms, 240 k-points, spin-polarised): 1.8 min on 16 vCPUs (AMD EPYC).", "Together these used 74 vCPU-minutes."]}}